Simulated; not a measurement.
{"material": "amorphous W₆₅Si₂₉Al₆", "nominal_atomic_percent": {"Al": 6.0, "Si": 29.0, "W": 65.0}, "how_its_cells_were_made": "The learned potential PET-MAD-S 1.6 cooled 6 melts of about 100 atoms (starting temperature 2900 to 3100 K) at 32 to 34 K/ps, with its pressure corrected to DFT's, to 45% of their starting temperature, and then to 300 K in a few ps. VASP, in r²SCAN at one k-point, without spin, then relaxed each glass's atoms and volume at 0 K. So fast a quench leaves more disorder than a real glass has, and the composition may really crystallise or unmix.", "cell": "Number 1 of 5. One cell's values scatter about the glass's.", "atoms_in_the_cell": {"Al": 6, "Si": 29, "W": 65}, "structure": {"method": "A learned potential's quench, relaxed in r²SCAN by VASP.", "cubic_cell_side_angstrom": 11.488, "positions_angstrom": {"Al": [[6.36, 7.84, 1.53], [8.76, 7.28, 11.48], [10.54, 0.56, 5.17], [6.79, 5.69, 0.13], [9.97, 4.05, 7.3], [2.69, 3.81, 8.37]], "Si": [[7.57, 4.06, 1.94], [4.75, 9.6, 3.65], [10.46, 1.76, 1.72], [3.99, 7.51, 2.63], [3.56, 5.0, 2.15], [0.61, 7.15, 3.5], [9.93, 1.99, 10.73], [5.93, 2.46, 7.47], [7.9, 5.95, 9.23], [9.43, 10.58, 8.08], [10.71, 6.08, 1.04], [4.07, 7.39, 9.35], [6.5, 3.78, 4.79], [4.45, 11.11, 6.13], [8.01, 8.98, 3.31], [5.71, 10.26, 10.17], [2.17, 4.29, 5.86], [10.54, 3.05, 4.64], [9.88, 7.28, 4.43], [1.93, 2.25, 4.16], [10.62, 8.36, 8.33], [2.45, 10.04, 3.17], [2.88, 0.21, 1.07], [8.12, 11.39, 4.98], [2.85, 4.51, 11.34], [0.6, 5.5, 7.66], [5.83, 2.42, 9.98], [2.69, 10.69, 7.73], [2.53, 8.33, 11.11]], "W": [[3.49, 2.0, 6.41], [2.77, 6.12, 4.35], [7.42, 7.15, 5.11], [4.01, 3.59, 4.17], [1.63, 1.22, 8.52], [5.83, 5.63, 3.0], [7.16, 0.0, 7.52], [0.56, 2.47, 6.48], [6.37, 7.88, 10.22], [6.56, 11.2, 2.91], [0.86, 0.49, 2.67], [4.29, 6.59, 0.26], [7.98, 1.56, 0.97], [0.2, 3.35, 9.35], [4.75, 0.58, 8.64], [9.36, 6.6, 7.07], [4.39, 9.65, 1.11], [10.48, 5.87, 9.6], [7.7, 0.49, 10.09], [5.98, 1.24, 5.07], [2.74, 9.12, 5.67], [3.05, 6.53, 7.22], [7.8, 8.72, 7.84], [1.18, 4.31, 2.96], [10.36, 8.51, 1.96], [5.34, 0.74, 0.4], [11.36, 5.3, 5.24], [7.25, 4.61, 7.13], [4.8, 4.96, 9.51], [3.24, 2.14, 10.55], [0.47, 3.88, 0.4], [10.11, 1.41, 8.18], [8.42, 2.07, 3.63], [5.82, 2.42, 2.63], [2.94, 2.56, 1.71], [3.89, 0.62, 3.48], [10.21, 11.06, 0.3], [4.65, 4.53, 6.57], [8.73, 4.86, 4.81], [0.22, 10.43, 6.98], [7.51, 10.11, 0.73], [1.82, 6.1, 9.82], [9.44, 11.01, 2.82], [11.38, 8.0, 10.83], [1.1, 9.86, 1.05], [1.72, 6.59, 1.34], [8.98, 9.4, 10.18], [8.47, 6.42, 2.44], [0.86, 1.2, 11.3], [1.82, 0.14, 5.38], [9.47, 9.4, 5.72], [8.18, 3.07, 9.19], [1.82, 8.54, 8.52], [6.0, 6.84, 7.55], [4.79, 7.54, 5.15], [0.18, 9.65, 4.11], [10.01, 4.06, 2.48], [9.09, 4.41, 11.26], [6.49, 9.6, 5.53], [0.47, 7.79, 6.1], [0.32, 10.41, 9.66], [2.98, 10.74, 10.27], [4.84, 9.24, 7.83], [8.28, 2.21, 6.29], [5.2, 3.73, 0.53]]}}, "density": {"method": "The volume that VASP's r²SCAN gave after the learned potential's quench.", "known_error": "Against 31 measured amorphous metals it was 3% high on average, and its root-mean-square error in a change was 9%.", "g_per_cm3": 14.2}, "resistivity": {"method": "Calculated by the Kubo–Greenwood formula, in r²SCAN without spin, by our plane-wave PAW DFT code, at 500 eV on a shifted 3×3×3 mesh. The formula's delta function is broadened to a half-width of 0.1 eV at 1/e of its height. The conductivity is averaged over the axes. The structure is VASP's relaxed one, with no thermal motion, so the temperature enters only by the Fermi function. Spin–orbit coupling, localisation beyond the cell, and a real sample's impurities, voids and surfaces are left out.", "known_error": "It narrowly missed our bar on 93 measured amorphous metals with under 40% of Mn, Fe and Co. It was about 10% low on average, and the root-mean-square error of the logarithm was 26% (32% among films), against 53% for one constant. By a split made afterwards, the 71 that are based on transition metals give 21% against 28%, with 83% of clearly different pairs in the right order, where our bar is 85%. All ten that measure over 300 µΩ cm came out at 0.4 to 0.7 of that. Only one of the 93 held nitrogen, and none was a boride or phosphide of an early transition metal.", "cautions": ["Some of these results are doubtful; see the notes after them."], "at_300_k_microohm_cm": 179.0, "at_other_broadenings_microohm_cm": {"0.05 eV": 214.0, "0.2 eV": 163.0, "0.4 eV": 156.0}, "notes_on_the_results": {"cautions": ["In this cell, the program found no broadening at which the conductivity is level at 300 K.", "Among the checked alloys that were calculated at 100 to 200 µΩ cm, one constant did as well as this method (22%), so a small difference from another such alloy may not be real."]}}, "density_of_states": {"method": "Our sums over the same levels, in r²SCAN without spin, by our plane-wave PAW DFT code, each broadened by exp(−x²/s²) with s = 0.15 eV, and counting both spins.", "known_error": "It wasn't checked against measurements. A measured Sommerfeld coefficient is larger than the bare one, by the electrons' coupling to vibrations and spins.", "at_the_fermi_level_per_ev_and_atom": 0.52}, "run_times": ["r²SCAN ground state and Kubo–Greenwood sums in our DFT code (100 atoms): 150 s on 16 vCPUs (AMD EPYC)."]}